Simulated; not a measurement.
{"formula": "LiCuP3O9", "space_group": "P2_12_12_1", "property": "magnetic ground state among collinear orders", "method": {"name": "r²SCAN+U (U = 3 eV on Cu)", "program": "dft", "known_error": "It can choose the wrong order, or give one to a crystal that really has none, and on three antiferromagnets of divalent Cu in our tests, r²SCAN with a U made the strongest coupling 1.3 to 1.9 times the measured one. Its competing phases and elements may have used any of our builds. Put on one zero, their energies agreed within 0.13 meV per atom in nine of ten, but about one magnetic run in fifty ended in another state."}, "notes": ["The moments are spins alone, and a site's is that within a sphere whose radius is about 0.4 of its atom's shortest bond.", "A label such as O2 counts that element's sites, in the structure's order.", "In our tests on ten oxides and oxychlorides of divalent Cu, the gap in r²SCAN with a U missed measured ones by 0.4 eV on average, and was from 1.0 too narrow to 0.4 too wide."], "caution": "Some of these results are doubtful; see the notes after them.", "values": {"magnetic_order": "antiferromagnetic", "kind_of_order_is_decided_in_this_method": false, "net_moment_μB_per_formula_unit": 0.0, "site_moments_μB": {"Cu": [0.78, -0.78], "O2": [0.04, -0.04], "O5": [0.03, -0.03], "O7": [0.04, -0.04], "O8": [0.04, -0.04]}, "list_of_orders": [{"order": "the ground state's order (spins opposed in all of the Cu–Cu pairs at 4.97 Å, all at 5.15 Å and none at 5.56 Å)", "energy_meV_per_magnetic_atom": -0.2}, {"order": "spins opposed in all of the Cu–Cu pairs at 4.97 Å, half at 5.15 Å and half at 5.56 Å", "energy_meV_per_magnetic_atom": -0.2}, {"order": "spins opposed in all of the Cu–Cu pairs at 4.97 Å, none at 5.15 Å and all at 5.56 Å", "energy_meV_per_magnetic_atom": -0.2}, {"order": "spins opposed in half of the Cu–Cu pairs at 4.97 Å, half at 5.15 Å and all at 5.56 Å", "energy_meV_per_magnetic_atom": -0.1}, {"order": "parallel spins", "energy_meV_per_magnetic_atom": 0}]}, "structure": {"cell": {"a": 8.202, "b": 8.625, "c": 8.714}, "sites": [["Li", "4a", 0.121, 0.0857, 0.1112], ["Cu", "4a", 0.0969, 0.8619, 0.3831], ["P", "4a", 0.0453, 0.6856, 0.0512], ["P", "4a", 0.0676, 0.0597, 0.7332], ["P", "4a", 0.2231, 0.5735, 0.5637], ["O", "4a", 0.0305, 0.2005, 0.6174], ["O", "4a", 0.0615, 0.0858, 0.3489], ["O", "4a", 0.0872, 0.8422, 0.1074], ["O", "4a", 0.1112, 0.5229, 0.7037], ["O", "4a", 0.1198, 0.6381, 0.4371], ["O", "4a", 0.1279, 0.9248, 0.6443], ["O", "4a", 0.1392, 0.3278, 0.1196], ["O", "4a", 0.1663, 0.1196, 0.8652], ["O", "4a", 0.2098, 0.5907, 0.0117]], "relaxed_in": "r²SCAN+U (U = 3 eV on Cu)", "starting_structure": "a measured one from the Crystallography Open Database"}, "ground_state": {"method": "r²SCAN+U", "program": "dft", "energy_above_hull_meV_per_atom": 0}, "notes_on_the_results": {"notes": ["By their coarse meshes of k-points, the list's energies can be several meV off.", "The lowest orders that were compared lie within 1 meV per magnetic atom of each other, so in this method the crystal would order only below about 10 K, if at all, unless other pairs of spins couple more strongly.", "The magnetic order is undecided, since the lowest states are too close to rank with confidence. One of them has a net moment of 1.0 μB per formula unit, and the values are for another. Spins are opposed in all of the Cu–Cu pairs at 4.97 Å and in all at 5.15 Å. The spins form alternating (001) layers, 2.0 to 2.3 Å apart.", "This is the lowest state found from 12 collinear starts. The list's distances and energies, per Cu, are from rougher runs with fewer k-points, on the structure relaxed from parallel spins. With the full k-points, and relaxed only where that promised a gain, this state lies 0.2 meV per Cu below parallel spins. Relaxing this order promised next to no gain, so its structure is the one to which the parallel start relaxed. The gap depends on the order: in r²SCAN+U and on the same k-points, another state, with a net moment of 1.0 μB per formula unit, has a gap that is 0.08 eV narrower. The list leaves out further states, from −0.1 up.", "The electrons with a U may settle in several states, and this is the lowest that a search found in this cell."]}}